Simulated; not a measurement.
{"formula": "RhNbO4", "space_group": "C2/m", "property": "Bader charges", "method": {"name": "r²SCAN, with Bader's analysis of the density", "program": "our DFT code", "known_error": "In our tests on over 100 crystals, our DFT code's and VASP's mean charges of an element differed by 0.01 e in the median, and by about 0.3 e at most, in perchlorates, where our DFT code's match a calculation with all the electrons."}, "notes": ["Sites are numbered by element in the order of the structure's list, and are given only where an element's atoms differ by 0.05 e or more.", "A Bader charge is not an oxidation state: in a salt it's usually smaller, and in an alloy it also counts how the atoms share the space.", "Our own script averages the atoms' charges, and gives any maximum of the density on a bond between two like atoms of a non-metal or metalloid to those atoms.", "The remaining notes are on the crystal's structure and ground state.", "In our tests on compounds of Rh, Ir, Pd, Pt or Au with oxygen or a halogen, the gap in r²SCAN was typically 30 to 50% narrower than HSE06's, which may itself be too wide."], "caution": "The crystal's structure or ground state is in some doubt; see the notes after the results.", "structure": {"cell": {"a": 12.48, "b": 3.949, "c": 6.67, "beta": 108.1}, "sites": [["Rh", "4i", 0.2044, 0, 0.3182], ["Nb", "4i", 0.1044, 0, 0.7272], ["O", "4i", 0.0523, 0, 0.3614], ["O", "4i", 0.1454, 0, 0.0076], ["O", "4i", 0.2605, 0, 0.6412], ["O", "4i", 0.3662, 0, 0.3058]], "relaxed_in": "r²SCAN", "starting_structure": "a calculated one from the Alexandria database"}, "values": {"mean_charges_e": {"Rh": 1.48, "Nb": 2.8, "O": -1.07}, "charges_of_unlike_sites_e": {"O1": -1.11, "O2": -1.0, "O3": -1.01, "O4": -1.15}, "mean_basin_volumes_Å3": {"Rh": 12.0, "Nb": 9.8, "O": 13.6}}, "ground_state": {"method": "r²SCAN", "program": "our DFT code", "energy_above_hull_meV_per_atom": 55, "magnetic_order": "none"}, "notes_on_the_results": {"notes": ["The basins leave out 3% of the cell, where the density is under 0.001 electrons per bohr³.", "The remaining notes are on the crystal's structure and ground state.", "The crystal lies 55 meV per atom above another structure of this formula, one from our own calculations in space group P-42_1m."]}, "run_times": {"this_property": ["Our DFT code, r²SCAN single point with Bader charges (12 atoms, 240 k-points): 20 s on 4 vCPUs (AMD EPYC)."]}}